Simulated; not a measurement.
{"formula": "Pb2Cd(BO3)2", "space_group": "C2/m", "property": "refractive index and optical absorption", "method": {"name": "r²SCAN with spin–orbit coupling, by independent particles, with the shift that would give HSE06's gap without the coupling, and without excitons, local fields or phonons", "program": "dft", "known_error": "In our tests it missed 15 measured gaps of compounds of Tl, Pb or Bi by 0.4 eV on average, mostly too low, and eight refractive indices were 4% too high."}, "notes": ["Each transition is smeared by 0.1 eV, which limits how well an onset is placed.", "Local fields, which are strong in a molecule or a molecular ion, would lower the index most along its bonds, and can halve the birefringence.", "The remaining notes are on the crystal's structure and ground state.", "The gap in r²SCAN is typically 20 to 30% too narrow, by our tests.", "With spin–orbit coupling a gap in r²SCAN is usually too narrow, so it needn't be nearer the real one than the gap without."], "structure": {"cell": {"a": 9.339, "b": 5.378, "c": 6.434, "beta": 118.74}, "sites": [["Pb", "4i", 0.2073, 0, 0.6866], ["Cd", "2a", 0, 0, 0], ["B", "4i", 0.458, 0, 0.24], ["O", "4i", 0.2932, 0, 0.1501], ["O", "8j", 0.0483, 0.2812, 0.2841]], "relaxed_in": "r²SCAN", "starting_structure": "a calculated one from the Alexandria database"}, "values": {"refractive_index_at_long_wavelengths": 2.14, "electronic_permittivity": 4.6, "refractive_index_at_589_nm": 2.22, "refractive_index_at_589_nm_by_polarisation": {"at 14° from c": 2.12, "along b": 2.22, "at 15° from a": 2.32}, "birefringence_at_long_wavelengths": 0.174, "birefringence_at_589_nm": 0.207, "abbe_number": 20, "onset_of_direct_absorption_at_1_per_μm_eV": 3.85, "onset_above_band_gap_eV": 0.56, "onset_of_direct_absorption_at_10_per_μm_eV": 4.11, "direct_absorption_at_589_nm_per_μm": 0, "efficiency_of_an_ideal_solar_cell_0.5_μm_thick_by_direct_absorption_percent": 0.2}, "ground_state": {"method": "r²SCAN", "program": "dft", "energy_above_hull_meV_per_atom": 44, "magnetic_order": "none"}, "notes_on_the_results": {"notes": ["Every transition is moved up by 0.84 eV, which without the coupling would make the least direct gap 4.01 eV, as in HSE06. The coupling narrows r²SCAN's least direct gap by 0.28 eV, to 2.89 eV, which the shift makes 3.73 eV. It narrows r²SCAN's band gap by 0.30 eV, and the same change turns the 3.59 eV in HSE06 into 3.29 eV.", "Some polarisation reaches 1 per μm at 3.81 eV, and at 4.03 eV all of them do, a spread of 0.21 eV. The first polarisation lies nearly perpendicular to the bc plane and the last at 10° from c, 89° apart.", "Up to 11 eV, the mean ε₂, smoothed by 0.1 eV, has peaks of 5.2 at 5.2 eV and 4.9 at 7.9 eV.", "Without the coupling, by the same functional and shift, absorption would reach 1 per μm at 4.18 eV, which is 0.59 eV above its band gap of 3.59 eV; the spread between polarisations would be 0.69 eV; the index at 589 nm would be 2.16; the Abbe number would be 24.4; a film's efficiency would be 0.0%."]}, "run_times": {"this_property": ["r²SCAN single point, 2 runs (11 atoms): 8 s (60 k-points) and 20 s (288 k-points) on 4 vCPUs (Intel Xeon).", "HSE06 single point with band energies (11 atoms, 60 k-points, bands at 5 k-points): 18 s on 16 vCPUs (Intel Xeon).", "r²SCAN+SOC single point with band energies (11 atoms, 60 k-points, with a search for the band edges over many further k-points): 20 s on 16 vCPUs (Intel Xeon).", "r²SCAN+SOC single point with independent-particle optics (11 atoms, 144 k-points, 3,888-point k-mesh for the optics, 154 bands): 8.6 min on 16 vCPUs (Intel Xeon).", "r²SCAN single point with independent-particle optics (11 atoms, 144 k-points, 3,888-point k-mesh for the optics, 77 bands): 96 s on 16 vCPUs (Intel Xeon).", "r²SCAN single point with independent-particle optics (11 atoms, 120 k-points, 60-point k-mesh for the optics, 77 bands, k·p interpolation between the k-points): 51 s on 4 vCPUs (Intel Xeon).", "Together these used 3.0 vCPU-hours."]}}